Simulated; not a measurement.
{"formula": "Na2NiOsO6", "space_group": "P2_1/c", "property": "orbital make-up of the electronic states", "method": {"name": "r²SCAN+U (U = 2.4 eV on Ni), with Löwdin's projections of the states", "program": "our DFT code", "known_error": "In our tests on eleven compounds of Cr to Ni, VASP's U, which acts on other orbitals than our DFT code's, gave the d states 1 to 9 points more of the valence edge, in one made the lowest empty state another band's, and moved the d states' centre up by up to 0.4 eV and the anion's p down by up to 0.6 in the five where those were compared, while another choice of orbitals often changes a share by 10 to 60% of itself."}, "notes": ["Our DFT code projects the states on free atoms' orbitals, made orthogonal by Löwdin's method, and our own script averages over energy, so counts and shares are approximate.", "A shell's centre is the mean energy of the middle 80% of its filled states, over all its element's atoms, and its marks are the means around their 10% and 90% points. Its count includes its share of the bonds, so a formally empty shell has one too.", "What a shell has below the lowest energy that is counted, as in the 2s bands of N, O and F, is left out, so its count can be short.", "Energies are from the valence-band top, and states are counted down to −12 eV. A shell may have gaps between its marks, so its centre is a mean and needn't be a level. Weight in a distant band can pull a mark far out, and the centre too.", "The U lowers the filled states of the shell that it acts on and raises the empty ones, so these figures depend on its size.", "The shares of the highest filled and the lowest empty state are means over any states that are degenerate with them. Those within 0.3 eV can differ, since a flatter band nearby can outweigh that state.", "The rest of the states lies in shells that aren't named, such as most elements' outer s, or in no orbital, as between the atoms. Most metals' empty p shells aren't projected on, so their neighbours' counts and shares take in part of that weight.", "These states are calculated without spin–orbit coupling, which would split Os 5d.", "The remaining notes are on the crystal's structure and ground state.", "In our tests on oxides of divalent Mn or Ni, the gap in r²SCAN with a U was mostly too narrow, by up to 1.8 eV.", "With spin–orbit coupling a gap in r²SCAN+U is usually too narrow, so it needn't be nearer the real one than the gap without.", "r²SCAN+U can choose the wrong magnetic order, or give one to a crystal that really has none."], "caution": "The crystal's structure or ground state is in some doubt; see the notes after the results.", "values": {"filled_shells": {"Ni 3d": {"electrons_per_atom": 8.1, "centre_eV": -2.73, "lower_mark_eV": -5.2, "upper_mark_eV": -0.7}, "Os 5d": {"electrons_per_atom": 4.7, "centre_eV": -5.96, "lower_mark_eV": -6.8, "upper_mark_eV": -4.1}, "O 2p": {"electrons_per_atom": 4.9, "centre_eV": -2.6, "lower_mark_eV": -6.2, "upper_mark_eV": -0.5}}, "shares_within_0.3_eV_of_the_valence_band_top_percent": {"O 2p": 78, "Ni 3d": 20, "Os 5d": 1, "the rest": 1}, "shares_within_0.3_eV_of_the_conduction_band_bottom_percent": {"O 2p": 48, "Os 5d": 42, "Ni 3d": 4, "the rest": 6}, "shares_of_the_highest_filled_state_percent": {"O 2p": 73, "Ni 3d": 25, "the rest": 2}, "shares_of_the_lowest_empty_state_percent": {"O 2p": 47, "Os 5d": 46, "the rest": 8}}, "structure": {"cell": {"a": 5.304, "b": 5.389, "c": 9.231, "beta": 125.03}, "sites": [["Na", "4e", 0.2405, 0.0409, 0.7493], ["Ni", "2a", 0, 0, 0], ["Os", "2d", 0.5, 0, 0.5], ["O", "4e", 0.1817, 0.1962, 0.4621], ["O", "4e", 0.2671, 0.72, 0.46], ["O", "4e", 0.3385, 0.0163, 0.2621]], "relaxed_in": "r²SCAN+U (U = 2.4 eV on Ni)", "starting_structure": "a calculated one from the Open Quantum Materials Database"}, "ground_state": {"method": "r²SCAN+U", "program": "our DFT code", "energy_above_hull_meV_per_atom": 8, "magnetic_order": "antiferromagnetic"}, "notes_on_the_results": {"notes": ["The remaining notes are on the crystal's structure and ground state.", "The ground state's band edges weren't searched for again with spin–orbit coupling, so its gap with that may be too wide."]}, "run_times": {"this_property": ["Our DFT code, r²SCAN+U single point with density of states (40 atoms, 45 k-points, 539-point k-mesh for the density of states, spin-polarised): 4.3 min on 16 vCPUs (Intel Xeon)."]}}